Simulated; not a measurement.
{"formula": "TlCr3Se5", "space_group": "C2/m", "property": "electric field gradients and quadrupole couplings", "method": {"name": "r²SCAN", "program": "dft", "known_error": "In our tests on 74 crystals, none a known magnet or with a U, 83 quadrupole couplings lay typically 10% from the measured ones, but small ones can be far off, and in four salts with nearly degenerate d orbitals Fe's Mössbauer splittings were mostly 1.6 to 3 times too large."}, "notes": ["The gradients are for atoms at rest. Vzz is the tensor's principal value of largest size. A coupling is the size of eQVzz/h, for the isotope's tabulated quadrupole moment Q (Stone, IAEA, INDC(NDS)-0833, 2021). A site's number counts its element's sites in the structure's order.", "Spin–orbit coupling is left out, which can move the gradients at and beside Tl. In our tests it moved some heavy elements' by next to nothing, and Bi's in Bi₂Se₃ by over half.", "We haven't compared a gradient at Tl with measurement, so the known error doesn't cover it.", "The gradients are those of the magnetic state, whose order, uneven filling of the orbitals or slight distortion can give a site a gradient or an asymmetry that the structure's symmetry forbids. Where it makes a site's atoms differ, the largest is given. An NQR line leaves out the hyperfine field of that order, which would split it.", "The remaining notes are on the crystal's structure and ground state.", "With spin–orbit coupling a gap in r²SCAN is usually too narrow, so it needn't be nearer the real one than the gap without.", "r²SCAN can choose the wrong magnetic order, or give one to a crystal that really has none."], "caution": "Some of these results are doubtful; see the notes after them.", "values": {"sites": {"Tl": {"Vzz_1e21_V_per_m2": -6.77, "asymmetry": 0.14}, "Cr1": {"Vzz_1e21_V_per_m2": 2.46, "asymmetry": 0.42, "Vzz_axis": "at 14° to its shortest bond (to Se)", "isotope": "53Cr", "quadrupole_coupling_size_MHz": 8.91, "highest_NQR_line_MHz": 4.59}, "Cr2": {"Vzz_1e21_V_per_m2": 0.66, "asymmetry": 0.41, "Vzz_axis": "at 51° to its shortest bond (to Se)", "isotope": "53Cr", "quadrupole_coupling_size_MHz": 2.38, "highest_NQR_line_MHz": 1.22}, "Cr3": {"Vzz_1e21_V_per_m2": -1.06, "asymmetry": 0.39, "Vzz_axis": "at 18° to its shortest bond (to Se)", "isotope": "53Cr", "quadrupole_coupling_size_MHz": 3.84, "highest_NQR_line_MHz": 1.97}, "Cr4": {"Vzz_1e21_V_per_m2": -1.78, "asymmetry": 0.16, "Vzz_axis": "towards a neighbouring Se", "isotope": "53Cr", "quadrupole_coupling_size_MHz": 6.44, "highest_NQR_line_MHz": 3.23}, "Se1": {"Vzz_1e21_V_per_m2": -7.33, "asymmetry": 0.12}, "Se2": {"Vzz_1e21_V_per_m2": 3.59, "asymmetry": 0.64}, "Se3": {"Vzz_1e21_V_per_m2": 2.22, "asymmetry": 0.81}, "Se4": {"Vzz_1e21_V_per_m2": -1.93, "asymmetry": 0.32}, "Se5": {"Vzz_1e21_V_per_m2": 6.65, "asymmetry": 0.0}}}, "structure": {"cell": {"a": 20.288, "b": 3.691, "c": 12.793, "beta": 122.93}, "sites": [["Tl", "4i", 0.2396, 0, 0.3201], ["Cr", "2a", 0, 0, 0], ["Cr", "2c", 0, 0, 0.5], ["Cr", "4i", 0.3371, 0, 0.1124], ["Cr", "4i", 0.4862, 0, 0.73], ["Se", "4i", 0.0762, 0, 0.8948], ["Se", "4i", 0.0923, 0, 0.4193], ["Se", "4i", 0.2447, 0, 0.8818], ["Se", "4i", 0.4178, 0, 0.8451], ["Se", "4i", 0.4225, 0, 0.3498]], "relaxed_in": "r²SCAN", "starting_structure": "a calculated one from the Materials Project"}, "ground_state": {"method": "r²SCAN", "program": "dft", "energy_above_hull_meV_per_atom": 0, "magnetic_order": "ferrimagnetic", "kind_of_order_is_decided_in_this_method": false}, "notes_on_the_results": {"notes": ["By Löwdin's projections, Cr1's d orbitals hold 4.72 electrons, and dxy + dx²−y² − (dxz + dyz)/2 − dz² is +0.07, with z along the axis of Vzz; Cr3's d orbitals hold 4.76 electrons, and dxy + dx²−y² − (dxz + dyz)/2 − dz² is −0.03, with z along the axis of Vzz; Cr4's d orbitals hold 4.75 electrons, and dxy + dx²−y² − (dxz + dyz)/2 − dz² is −0.01, with z along the axis of Vzz. These counts move charge from anions to cations, so they compare only between sites with like neighbours, and to about 0.03 electron. A positive imbalance makes Vzz more positive, but uneven p orbitals, which aren't counted, often outweigh it.", "Where the asymmetry is near 1, Vzz's sign and axis say little.", "The remaining notes are on the crystal's structure and ground state.", "The magnetic order is undecided, since the lowest states are too close to rank with confidence.", "The gap depends on the order: in r²SCAN and on the same k-points, another state, with a net moment of 9.0 μB per formula unit, has a gap that is 0.39 eV narrower.", "The ground state's band edges weren't searched for again with spin–orbit coupling, so its gap with that may be too wide.", "Without a U, the gap in r²SCAN of a compound with moments on an open d shell can be several times too narrow."]}, "run_times": {"this_property": ["r²SCAN single point with electric field gradients (18 atoms, 120 k-points, spin-polarised): 48 s on 16 vCPUs (AMD EPYC).", "r²SCAN single point (18 atoms, 120 k-points, spin-polarised): 58 s on 16 vCPUs (AMD EPYC).", "Together these used 28 vCPU-minutes."]}}